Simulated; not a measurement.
{"series": "A film of wurtzite Al₀.₆₇Sc₀.₃₃N (0001), 8 cation planes thick, at the polar bulk's lattice, between two like electrodes, with Al in place of all the outermost cations at the top face", "what_changes": "both electrodes", "about": "These values are gathered from the members' own records, and the series may have further members that aren't given here. A pair of members is compared in the methods that have both. The methods disagree on it if two put it in opposite orders, each by more than any stated margin, and it's otherwise too close to tell if one is within that margin. Signs are counted likewise. A percentage is null where the mean size is within the margin. Agreement between methods doesn't show that they're right.", "quantities": [{"quantity": "the electron barrier at the top electrode, with the polarisation pointing towards it, with HSE06's band edges, in eV", "methods_and_checks": ["Each is a shorted, periodic stack at 0 K, relaxed in r²SCAN+rVV10 in VASP from one domain, with interfaces that the learned potential PET-MAD proposed. The other methods are single points on that structure. The electrodes are strained onto the film, by amounts and in cells that can differ between members. An alloy is one ordered arrangement. A stack with an electrode of pure Fe, Co or Ni has collinear spin, and any other has no spin, even if it's magnetic. A barrier is the distance from the Fermi level to the film's band edge, extrapolated to its outermost cations along the straight line of the electrostatic potential at its middle's atoms, whose slope is the field. In a polar (001) fluorite that line is fitted with a tail from each face, which falls to 31% a plane, so its field is the one that the middle would have without the faces' distortions. The values with HSE06's edges are r²SCAN+rVV10's, moved by HSE06's shift of the edge in the film's bulk, so for one bulk their changes are r²SCAN+rVV10's own. These ideal interfaces miss our marks against measured ones, which are rough, oxidised and full of defects. Our 52 barriers with HSE06's edges are a mean of 0.6 eV (28%) off, counting three that we couldn't calculate as wholly wrong, and their changes between electrodes 0.47 eV (94%), with 71% of signs right. In GaN the Fermi level always came out too near the valence band, by up to 1.2 eV. In our own tests, HSE06 in the whole stack differed from its edges alone by a mean of 0.15 eV, and by up to 0.7 (25%). An electrode twice as thick moved two stacks' barriers by up to 0.07 eV (3%), and Quantum ESPRESSO matched VASP's PBEsol barriers to a mean of 0.01 eV (under 1%). Faces of nearly the same energy can have very different barriers, and the search can miss a lower one. Between HfO₂, Hf₀.₅Zr₀.₅O₂ and ZrO₂ on one electrode, beyond the usual shift between those films, 30% of the barriers differed by over 0.25 eV (14% of their mean), and the worst by 2.5 eV, which can reverse the change on switching. So such a difference may come from the face that was found, and not from the film or electrode."], "members": [{"member": "Mo(110)", "note": "Its cell has 83 Å², with an electrode strained by up to 4%.", "HSE06's edges on r²SCAN+rVV10's line-up": 1.7}, {"member": "Pt(111)", "note": "Its cell has 28 Å², with an electrode strained by up to 2%.", "HSE06's edges on r²SCAN+rVV10's line-up": 2.26}, {"member": "Ti-ended TiN(111)", "note": "Its cell has 28 Å², with an electrode strained by up to 6%.", "HSE06's edges on r²SCAN+rVV10's line-up": 2.05}]}, {"quantity": "the electron barrier at the top electrode, with the polarisation pointing towards it, in eV", "methods_and_checks": ["Each is a shorted, periodic stack at 0 K, relaxed in r²SCAN+rVV10 in VASP from one domain, with interfaces that the learned potential PET-MAD proposed. The other methods are single points on that structure. The electrodes are strained onto the film, by amounts and in cells that can differ between members. An alloy is one ordered arrangement. A stack with an electrode of pure Fe, Co or Ni has collinear spin, and any other has no spin, even if it's magnetic. A barrier is the distance from the Fermi level to the film's band edge, extrapolated to its outermost cations along the straight line of the electrostatic potential at its middle's atoms, whose slope is the field. In a polar (001) fluorite that line is fitted with a tail from each face, which falls to 31% a plane, so its field is the one that the middle would have without the faces' distortions. These ideal interfaces miss our marks against measured ones, which are rough, oxidised and full of defects. Our 52 barriers with HSE06's edges are a mean of 0.6 eV (28%) off, counting three that we couldn't calculate as wholly wrong, and their changes between electrodes 0.47 eV (94%), with 71% of signs right. In GaN the Fermi level always came out too near the valence band, by up to 1.2 eV. In our own tests, HSE06 in the whole stack differed from its edges alone by a mean of 0.15 eV, and by up to 0.7 (25%). An electrode twice as thick moved two stacks' barriers by up to 0.07 eV (3%), and Quantum ESPRESSO matched VASP's PBEsol barriers to a mean of 0.01 eV (under 1%). Faces of nearly the same energy can have very different barriers, and the search can miss a lower one. Between HfO₂, Hf₀.₅Zr₀.₅O₂ and ZrO₂ on one electrode, beyond the usual shift between those films, 30% of the barriers differed by over 0.25 eV (14% of their mean), and the worst by 2.5 eV, which can reverse the change on switching. So such a difference may come from the face that was found, and not from the film or electrode."], "members": [{"member": "Mo(110)", "note": "Its cell has 83 Å², with an electrode strained by up to 4%.", "r²SCAN+rVV10": 1.36, "PBEsol": 1.08, "LDA": 1.03, "RPBE": 1.19, "TASK": 1.72}, {"member": "Pt(111)", "note": "Its cell has 28 Å², with an electrode strained by up to 2%.", "r²SCAN+rVV10": 1.92, "PBEsol": 1.59, "LDA": 1.53, "RPBE": 1.69, "TASK": 2.41}, {"member": "Ti-ended TiN(111)", "note": "Its cell has 28 Å², with an electrode strained by up to 6%.", "r²SCAN+rVV10": 1.71, "PBEsol": 1.39, "LDA": 1.33, "RPBE": 1.52, "TASK": 2.08}], "agreement": {"all methods": {"on_each_member's_sign": {"agree": 3, "disagree": 0}, "on_each_pair's_order": {"agree": 3, "disagree": 0}}, "PBEsol against r²SCAN+rVV10": {"on_each_member's_sign": {"agree": 3, "disagree": 0}, "on_each_pair's_order": {"agree": 3, "disagree": 0}, "mean_difference": -0.31, "mean_absolute_difference_as_percent_of_the_mean_size": 18.6, "mean_absolute_difference_in_changes_between_members_as_percent_of_their_mean_size": 8.9}, "LDA against r²SCAN+rVV10": {"on_each_member's_sign": {"agree": 3, "disagree": 0}, "on_each_pair's_order": {"agree": 3, "disagree": 0}, "mean_difference": -0.367, "mean_absolute_difference_as_percent_of_the_mean_size": 22.0, "mean_absolute_difference_in_changes_between_members_as_percent_of_their_mean_size": 10.7}, "RPBE against r²SCAN+rVV10": {"on_each_member's_sign": {"agree": 3, "disagree": 0}, "on_each_pair's_order": {"agree": 3, "disagree": 0}, "mean_difference": -0.197, "mean_absolute_difference_as_percent_of_the_mean_size": 11.8, "mean_absolute_difference_in_changes_between_members_as_percent_of_their_mean_size": 10.7}, "TASK against r²SCAN+rVV10": {"on_each_member's_sign": {"agree": 3, "disagree": 0}, "on_each_pair's_order": {"agree": 3, "disagree": 0}, "mean_difference": 0.407, "mean_absolute_difference_as_percent_of_the_mean_size": 24.4, "mean_absolute_difference_in_changes_between_members_as_percent_of_their_mean_size": 23.2}}}, {"quantity": "the electron barrier at the top electrode, with the polarisation pointing away from it, with HSE06's band edges, in eV", "methods_and_checks": ["Each is a shorted, periodic stack at 0 K, relaxed in r²SCAN+rVV10 in VASP from one domain, with interfaces that the learned potential PET-MAD proposed. The other methods are single points on that structure. The electrodes are strained onto the film, by amounts and in cells that can differ between members. An alloy is one ordered arrangement. A stack with an electrode of pure Fe, Co or Ni has collinear spin, and any other has no spin, even if it's magnetic. A barrier is the distance from the Fermi level to the film's band edge, extrapolated to its outermost cations along the straight line of the electrostatic potential at its middle's atoms, whose slope is the field. In a polar (001) fluorite that line is fitted with a tail from each face, which falls to 31% a plane, so its field is the one that the middle would have without the faces' distortions. The values with HSE06's edges are r²SCAN+rVV10's, moved by HSE06's shift of the edge in the film's bulk, so for one bulk their changes are r²SCAN+rVV10's own. These ideal interfaces miss our marks against measured ones, which are rough, oxidised and full of defects. Our 52 barriers with HSE06's edges are a mean of 0.6 eV (28%) off, counting three that we couldn't calculate as wholly wrong, and their changes between electrodes 0.47 eV (94%), with 71% of signs right. In GaN the Fermi level always came out too near the valence band, by up to 1.2 eV. In our own tests, HSE06 in the whole stack differed from its edges alone by a mean of 0.15 eV, and by up to 0.7 (25%). An electrode twice as thick moved two stacks' barriers by up to 0.07 eV (3%), and Quantum ESPRESSO matched VASP's PBEsol barriers to a mean of 0.01 eV (under 1%). Faces of nearly the same energy can have very different barriers, and the search can miss a lower one. Between HfO₂, Hf₀.₅Zr₀.₅O₂ and ZrO₂ on one electrode, beyond the usual shift between those films, 30% of the barriers differed by over 0.25 eV (14% of their mean), and the worst by 2.5 eV, which can reverse the change on switching. So such a difference may come from the face that was found, and not from the film or electrode."], "members": [{"member": "Mo(110)", "note": "Its cell has 83 Å², with an electrode strained by up to 4%.", "HSE06's edges on r²SCAN+rVV10's line-up": 1.32}, {"member": "Pt(111)", "note": "Its cell has 28 Å², with an electrode strained by up to 2%.", "HSE06's edges on r²SCAN+rVV10's line-up": 2.3}, {"member": "Ti-ended TiN(111)", "note": "Its cell has 28 Å², with an electrode strained by up to 6%.", "HSE06's edges on r²SCAN+rVV10's line-up": 1.05}]}, {"quantity": "the electron barrier at the top electrode, with the polarisation pointing away from it, in eV", "methods_and_checks": ["Each is a shorted, periodic stack at 0 K, relaxed in r²SCAN+rVV10 in VASP from one domain, with interfaces that the learned potential PET-MAD proposed. The other methods are single points on that structure. The electrodes are strained onto the film, by amounts and in cells that can differ between members. An alloy is one ordered arrangement. A stack with an electrode of pure Fe, Co or Ni has collinear spin, and any other has no spin, even if it's magnetic. A barrier is the distance from the Fermi level to the film's band edge, extrapolated to its outermost cations along the straight line of the electrostatic potential at its middle's atoms, whose slope is the field. In a polar (001) fluorite that line is fitted with a tail from each face, which falls to 31% a plane, so its field is the one that the middle would have without the faces' distortions. These ideal interfaces miss our marks against measured ones, which are rough, oxidised and full of defects. Our 52 barriers with HSE06's edges are a mean of 0.6 eV (28%) off, counting three that we couldn't calculate as wholly wrong, and their changes between electrodes 0.47 eV (94%), with 71% of signs right. In GaN the Fermi level always came out too near the valence band, by up to 1.2 eV. In our own tests, HSE06 in the whole stack differed from its edges alone by a mean of 0.15 eV, and by up to 0.7 (25%). An electrode twice as thick moved two stacks' barriers by up to 0.07 eV (3%), and Quantum ESPRESSO matched VASP's PBEsol barriers to a mean of 0.01 eV (under 1%). Faces of nearly the same energy can have very different barriers, and the search can miss a lower one. Between HfO₂, Hf₀.₅Zr₀.₅O₂ and ZrO₂ on one electrode, beyond the usual shift between those films, 30% of the barriers differed by over 0.25 eV (14% of their mean), and the worst by 2.5 eV, which can reverse the change on switching. So such a difference may come from the face that was found, and not from the film or electrode."], "members": [{"member": "Mo(110)", "note": "Its cell has 83 Å², with an electrode strained by up to 4%.", "r²SCAN+rVV10": 0.98, "PBEsol": 0.73, "LDA": 0.69, "RPBE": 0.84, "TASK": 1.36}, {"member": "Pt(111)", "note": "Its cell has 28 Å², with an electrode strained by up to 2%.", "r²SCAN+rVV10": 1.96, "PBEsol": 1.63, "LDA": 1.6, "RPBE": 1.73, "TASK": 2.47}, {"member": "Ti-ended TiN(111)", "note": "Its cell has 28 Å², with an electrode strained by up to 6%.", "r²SCAN+rVV10": 0.71, "PBEsol": 0.5, "LDA": 0.46, "RPBE": 0.6, "TASK": 1.02}], "agreement": {"all methods": {"on_each_member's_sign": {"agree": 3, "disagree": 0}, "on_each_pair's_order": {"agree": 3, "disagree": 0}}, "PBEsol against r²SCAN+rVV10": {"on_each_member's_sign": {"agree": 3, "disagree": 0}, "on_each_pair's_order": {"agree": 3, "disagree": 0}, "mean_difference": -0.263, "mean_absolute_difference_as_percent_of_the_mean_size": 21.6, "mean_absolute_difference_in_changes_between_members_as_percent_of_their_mean_size": 9.6}, "LDA against r²SCAN+rVV10": {"on_each_member's_sign": {"agree": 3, "disagree": 0}, "on_each_pair's_order": {"agree": 3, "disagree": 0}, "mean_difference": -0.3, "mean_absolute_difference_as_percent_of_the_mean_size": 24.7, "mean_absolute_difference_in_changes_between_members_as_percent_of_their_mean_size": 8.8}, "RPBE against r²SCAN+rVV10": {"on_each_member's_sign": {"agree": 3, "disagree": 0}, "on_each_pair's_order": {"agree": 3, "disagree": 0}, "mean_difference": -0.16, "mean_absolute_difference_as_percent_of_the_mean_size": 13.2, "mean_absolute_difference_in_changes_between_members_as_percent_of_their_mean_size": 9.6}, "TASK against r²SCAN+rVV10": {"on_each_member's_sign": {"agree": 3, "disagree": 0}, "on_each_pair's_order": {"agree": 3, "disagree": 0}, "mean_difference": 0.4, "mean_absolute_difference_as_percent_of_the_mean_size": 32.9, "mean_absolute_difference_in_changes_between_members_as_percent_of_their_mean_size": 16.0}}}, {"quantity": "the upward polarisation in the film's middle, as a share of the bulk's at the same strain, after relaxing from the upward state", "methods_and_checks": ["Each is a shorted, periodic stack at 0 K, relaxed in r²SCAN+rVV10 in VASP from one domain, with interfaces that the learned potential PET-MAD proposed. The other methods are single points on that structure. The electrodes are strained onto the film, by amounts and in cells that can differ between members. An alloy is one ordered arrangement. A stack with an electrode of pure Fe, Co or Ni has collinear spin, and any other has no spin, even if it's magnetic. The barriers' changes on switching also miss our mark. Eight are a mean of 0.7 eV (130%) from measured ones, which is worse than guessing no change. SrRuO₃'s screening length on BaTiO₃ is 2.1 and 3.4 times two measured ones. An electrode twice as thick moved two stacks' changes by 0.05 eV (14 and 10%). Faces of nearly the same energy can have very different barriers, and the search can miss a lower one. Between HfO₂, Hf₀.₅Zr₀.₅O₂ and ZrO₂ on one electrode, beyond the usual shift between those films, 30% of the barriers differed by over 0.25 eV (14% of their mean), and the worst by 2.5 eV, which can reverse the change on switching. So such a difference may come from the face that was found, and not from the film or electrode."], "members": [{"member": "Mo(110)", "note": "Its cell has 83 Å², with an electrode strained by up to 4%.", "r²SCAN+rVV10": 1.01}, {"member": "Pt(111)", "note": "Its cell has 28 Å², with an electrode strained by up to 2%.", "r²SCAN+rVV10": 1.0}, {"member": "Ti-ended TiN(111)", "note": "Its cell has 28 Å², with an electrode strained by up to 6%.", "r²SCAN+rVV10": 1.05}]}, {"quantity": "the downward polarisation in the film's middle, as a share of the bulk's at the same strain, after relaxing from the downward state", "methods_and_checks": ["Each is a shorted, periodic stack at 0 K, relaxed in r²SCAN+rVV10 in VASP from one domain, with interfaces that the learned potential PET-MAD proposed. The other methods are single points on that structure. The electrodes are strained onto the film, by amounts and in cells that can differ between members. An alloy is one ordered arrangement. A stack with an electrode of pure Fe, Co or Ni has collinear spin, and any other has no spin, even if it's magnetic. The barriers' changes on switching also miss our mark. Eight are a mean of 0.7 eV (130%) from measured ones, which is worse than guessing no change. SrRuO₃'s screening length on BaTiO₃ is 2.1 and 3.4 times two measured ones. An electrode twice as thick moved two stacks' changes by 0.05 eV (14 and 10%). Faces of nearly the same energy can have very different barriers, and the search can miss a lower one. Between HfO₂, Hf₀.₅Zr₀.₅O₂ and ZrO₂ on one electrode, beyond the usual shift between those films, 30% of the barriers differed by over 0.25 eV (14% of their mean), and the worst by 2.5 eV, which can reverse the change on switching. So such a difference may come from the face that was found, and not from the film or electrode."], "members": [{"member": "Mo(110)", "note": "Its cell has 83 Å², with an electrode strained by up to 4%.", "r²SCAN+rVV10": 1.03}, {"member": "Pt(111)", "note": "Its cell has 28 Å², with an electrode strained by up to 2%.", "r²SCAN+rVV10": 1.01}, {"member": "Ti-ended TiN(111)", "note": "Its cell has 28 Å², with an electrode strained by up to 6%.", "r²SCAN+rVV10": 1.07}]}, {"quantity": "the top electrode's electron barrier with the polarisation pointing away from it, less that with it pointing towards it, in eV", "methods_and_checks": ["Each is a shorted, periodic stack at 0 K, relaxed in r²SCAN+rVV10 in VASP from one domain, with interfaces that the learned potential PET-MAD proposed. The other methods are single points on that structure. The electrodes are strained onto the film, by amounts and in cells that can differ between members. An alloy is one ordered arrangement. A stack with an electrode of pure Fe, Co or Ni has collinear spin, and any other has no spin, even if it's magnetic. A barrier is the distance from the Fermi level to the film's band edge, extrapolated to its outermost cations along the straight line of the electrostatic potential at its middle's atoms, whose slope is the field. In a polar (001) fluorite that line is fitted with a tail from each face, which falls to 31% a plane, so its field is the one that the middle would have without the faces' distortions. A cubic electrode on a perovskite starts from one registry in both polarities, and otherwise each polarity has its own lowest interfaces. A change in their bonding can outweigh the imperfect screening, and reverse the sign. The barriers' changes on switching also miss our mark. Eight are a mean of 0.7 eV (130%) from measured ones, which is worse than guessing no change. SrRuO₃'s screening length on BaTiO₃ is 2.1 and 3.4 times two measured ones. An electrode twice as thick moved two stacks' changes by 0.05 eV (14 and 10%). Faces of nearly the same energy can have very different barriers, and the search can miss a lower one. Between HfO₂, Hf₀.₅Zr₀.₅O₂ and ZrO₂ on one electrode, beyond the usual shift between those films, 30% of the barriers differed by over 0.25 eV (14% of their mean), and the worst by 2.5 eV, which can reverse the change on switching. So such a difference may come from the face that was found, and not from the film or electrode."], "members": [{"member": "Mo(110)", "note": "Its cell has 83 Å², with an electrode strained by up to 4%.", "r²SCAN+rVV10": -0.37, "PBEsol": -0.35, "LDA": -0.33, "RPBE": -0.36, "TASK": -0.37}, {"member": "Pt(111)", "note": "Its cell has 28 Å², with an electrode strained by up to 2%."}, {"member": "Ti-ended TiN(111)", "note": "Its cell has 28 Å², with an electrode strained by up to 6%.", "r²SCAN+rVV10": -1.0, "PBEsol": -0.89, "LDA": -0.87, "RPBE": -0.92, "TASK": -1.05}]}, {"quantity": "the top electrode's effective screening length, in Å", "methods_and_checks": ["Each is a shorted, periodic stack at 0 K, relaxed in r²SCAN+rVV10 in VASP from one domain, with interfaces that the learned potential PET-MAD proposed. The other methods are single points on that structure. The electrodes are strained onto the film, by amounts and in cells that can differ between members. An alloy is one ordered arrangement. A stack with an electrode of pure Fe, Co or Ni has collinear spin, and any other has no spin, even if it's magnetic. A barrier is the distance from the Fermi level to the film's band edge, extrapolated to its outermost cations along the straight line of the electrostatic potential at its middle's atoms, whose slope is the field. In a polar (001) fluorite that line is fitted with a tail from each face, which falls to 31% a plane, so its field is the one that the middle would have without the faces' distortions. The effective screening length is ε₀ times the barrier's change on switching, over the displacement field's. A cubic electrode on a perovskite starts from one registry in both polarities, and otherwise each polarity has its own lowest interfaces. A change in their bonding can outweigh the imperfect screening, and reverse the sign. The barriers' changes on switching also miss our mark. Eight are a mean of 0.7 eV (130%) from measured ones, which is worse than guessing no change. SrRuO₃'s screening length on BaTiO₃ is 2.1 and 3.4 times two measured ones. An electrode twice as thick moved two stacks' changes by 0.05 eV (14 and 10%). Faces of nearly the same energy can have very different barriers, and the search can miss a lower one. Between HfO₂, Hf₀.₅Zr₀.₅O₂ and ZrO₂ on one electrode, beyond the usual shift between those films, 30% of the barriers differed by over 0.25 eV (14% of their mean), and the worst by 2.5 eV, which can reverse the change on switching. So such a difference may come from the face that was found, and not from the film or electrode."], "members": [{"member": "Mo(110)", "note": "Its cell has 83 Å², with an electrode strained by up to 4%.", "r²SCAN+rVV10": -0.015}, {"member": "Pt(111)", "note": "Its cell has 28 Å², with an electrode strained by up to 2%."}, {"member": "Ti-ended TiN(111)", "note": "Its cell has 28 Å², with an electrode strained by up to 6%.", "r²SCAN+rVV10": -0.038}]}, {"quantity": "the built-in voltage, as the top's electron barrier less the bottom's at no displacement field, in V", "methods_and_checks": ["Each is a shorted, periodic stack at 0 K, relaxed in r²SCAN+rVV10 in VASP from one domain, with interfaces that the learned potential PET-MAD proposed. The other methods are single points on that structure. The electrodes are strained onto the film, by amounts and in cells that can differ between members. An alloy is one ordered arrangement. A stack with an electrode of pure Fe, Co or Ni has collinear spin, and any other has no spin, even if it's magnetic. A barrier is the distance from the Fermi level to the film's band edge, extrapolated to its outermost cations along the straight line of the electrostatic potential at its middle's atoms, whose slope is the field. In a polar (001) fluorite that line is fitted with a tail from each face, which falls to 31% a plane, so its field is the one that the middle would have without the faces' distortions. The four built-in voltages that we checked against measurements were a mean of 1.3 V (about 190%) off, and two had the wrong sign. Faces of nearly the same energy can have very different barriers, and the search can miss a lower one. Between HfO₂, Hf₀.₅Zr₀.₅O₂ and ZrO₂ on one electrode, beyond the usual shift between those films, 30% of the barriers differed by over 0.25 eV (14% of their mean), and the worst by 2.5 eV, which can reverse the change on switching. So such a difference may come from the face that was found, and not from the film or electrode."], "members": [{"member": "Mo(110)", "note": "Its cell has 83 Å², with an electrode strained by up to 4%."}, {"member": "Pt(111)", "note": "Its cell has 28 Å², with an electrode strained by up to 2%."}, {"member": "Ti-ended TiN(111)", "note": "Its cell has 28 Å², with an electrode strained by up to 6%."}]}, {"quantity": "the energy polarised upwards less downwards, in J/m²", "methods_and_checks": ["Each is a shorted, periodic stack at 0 K, relaxed in r²SCAN+rVV10 in VASP from one domain, with interfaces that the learned potential PET-MAD proposed. The other methods are single points on that structure. The electrodes are strained onto the film, by amounts and in cells that can differ between members. An alloy is one ordered arrangement. A stack with an electrode of pure Fe, Co or Ni has collinear spin, and any other has no spin, even if it's magnetic. These energies have no measured values to be checked against. Faces of nearly the same energy can have very different barriers, and the search can miss a lower one. Between HfO₂, Hf₀.₅Zr₀.₅O₂ and ZrO₂ on one electrode, beyond the usual shift between those films, 30% of the barriers differed by over 0.25 eV (14% of their mean), and the worst by 2.5 eV, which can reverse the change on switching. So such a difference may come from the face that was found, and not from the film or electrode."], "members": [{"member": "Mo(110)", "note": "Its cell has 83 Å², with an electrode strained by up to 4%.", "r²SCAN+rVV10": 0.1}, {"member": "Pt(111)", "note": "Its cell has 28 Å², with an electrode strained by up to 2%.", "r²SCAN+rVV10": 0.14, "PBEsol": 0.13, "LDA": 0.13, "RPBE": 0.11}, {"member": "Ti-ended TiN(111)", "note": "Its cell has 28 Å², with an electrode strained by up to 6%.", "r²SCAN+rVV10": 0.23, "PBEsol": 0.14, "LDA": 0.13, "RPBE": 0.14}]}]}